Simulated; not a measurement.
{"formula": "SrMgAu4Sn2", "space_group": "R-3m", "property": "relaxed structure and formation energy", "method": {"name": "r²SCAN", "program": "dft", "known_error": "On alloys and other crystals with few anions or none in our tests, it missed measured formation enthalpies by 0.05 eV per atom and volumes by 1.5% on average. Its competing phases and elements may have used any of our builds. Put on one zero, their energies agreed within 0.13 meV per atom in nine of ten, but about one magnetic run in fifty ended in another state."}, "notes": ["A learned potential took the relaxation's first steps, and DFT finished it. No distortion of lower symmetry was looked for, except any that an order of spins or orbitals brings, so the crystal may be unstable against one.", "The values with spin–orbit coupling rest on a further run, with no atom moved. All the others leave it out.", "The hull is built from a list of measured and predicted phases of these elements, in the same method. Most of those were relaxed by a learned potential and then loosely by DFT, which in a few left the potential's cell as it was.", "In our tests the cohesive energies of 22 transition metals missed by 0.4 eV per atom on average, and a compound carries its elements' errors in proportion.", "The states at the Fermi level are averaged over about 0.1 eV.", "A label such as Au1 counts that element's sites, in the structure's order.", "The formation energy is relative to fcc Sr (ferromagnetic in r²SCAN, unlike the real metal; the moments lower that metal by about 8 meV per Sr atom), hcp Mg, fcc Au and grey Sn.", "Our list of phases has no other structure of this formula, so none was compared.", "r²SCAN puts grey tin, the reference for Sn, about 0.1 eV per atom too far below white tin, the metal (against the real difference in Mehl et al., arXiv:2010.07168). So a metal's formation energy can be about 0.1 eV too high for each Sn atom, as our fit to measured intermetallics also finds, with a wide scatter. That changes its energy above the hull only where elemental Sn is a competing phase."], "values": {"formation_energy_eV_per_atom": -0.479, "energy_above_hull_meV_per_atom": 66, "cohesive_energy_eV_per_atom": 3.44, "band_gap_eV": 0.0, "states_at_fermi_level_per_eV_per_atom": 0.31, "unenhanced_sommerfeld_coefficient_mJ_per_K2_per_mol_of_atoms": 0.74, "density_g_per_cm3": 10.52, "volume_Å3_per_atom": 22.45, "magnetic_order": "none", "formation_energy_with_spin_orbit_eV_per_atom": -0.476, "band_gap_with_spin_orbit_eV": 0.0, "states_at_fermi_level_with_spin_orbit_per_eV_per_atom": 0.33, "dimensions_of_bonding": 3, "is_polar": false, "nearest_neighbours_Å": {"Au–Sn": 2.78, "Mg–Au": 2.78, "Sr–Au": 3.31}, "neighbours": {"Sr": "6 Au at 3.31 Å and 6 Sn at 3.64 Å", "Mg": "8 Au (2 at 2.78 and 6 at 2.80 Å) [distorted cube]", "Au1": "3 Mg at 2.80 Å, 4 Sn (1 at 2.84 and 3 at 3.17 Å) and 6 Au (3 at 2.99 and 3 at 3.48 Å)", "Au2": "1 Mg at 2.78 Å, 3 Sn at 2.78 Å, 3 Sr at 3.31 Å and 3 Au at 3.48 Å", "Sn": "7 Au (3 at 2.78, 1 at 2.84 and 3 at 3.17 Å), 3 Mg at 3.52 Å and 3 Sr at 3.64 Å"}, "lowest_mixture_of_other_formulas": [{"formula": "SrAu2Sn2", "space_group": "P4/nmm", "share_of_atoms": 0.625, "formation_energy_eV_per_atom": -0.585, "structure_is_from": "the Materials Project"}, {"formula": "Mg2Au3", "space_group": "I4/mmm", "share_of_atoms": 0.208, "formation_energy_eV_per_atom": -0.533, "structure_is_from": "Alexandria"}, {"formula": "MgAu3", "space_group": "Cmcm", "share_of_atoms": 0.167, "formation_energy_eV_per_atom": -0.408, "structure_is_from": "the Materials Project"}], "energy_above_that_mixture_meV_per_atom": 66}, "structure": {"cell": {"a": 4.726, "c": 27.852}, "sites": [["Sr", "3a", 0, 0, 0], ["Mg", "3b", 0, 0, 0.5], ["Au", "6c", 0, 0, 0.1446], ["Au", "6c", 0, 0, 0.4003], ["Sn", "6c", 0, 0, 0.2467]], "relaxed_in": "r²SCAN", "before_relaxation": {"source": "a calculated one from the Alexandria database", "space_group": "R-3m", "cell": {"a": 4.737, "c": 28.429}, "sites": [["Sr", "3a", 0, 0, 0], ["Mg", "3b", 0, 0, 0.5], ["Au", "6c", 0, 0, 0.1413], ["Au", "6c", 0, 0, 0.3982], ["Sn", "6c", 0, 0, 0.2445]]}}, "notes_on_the_results": {"notes": ["No lower state came from starting with parallel spins."]}, "run_times": {"relaxation_and_ground_state": ["The learned potential PET-MAD, first guess at the structure, which DFT may not use (8 atoms): 11 s on 4 vCPUs (AMD EPYC).", "r²SCAN single point, 5 runs (8 atoms): from 8 s (242 k-points, light settings) to 19 s (578 k-points) on 4 vCPUs (AMD EPYC), summing to 62 s.", "r²SCAN relaxation (8 atoms, 256 k-points, 5 steps): 9 s on 16 vCPUs (AMD EPYC).", "r²SCAN single point with band energies (8 atoms, 338 k-points, bands at 154 k-points): 12 s on 16 vCPUs (AMD EPYC).", "r²SCAN single point with density of states (8 atoms, 108 k-points, 864-point k-mesh for the density of states): 17 s on 4 vCPUs (AMD EPYC).", "r²SCAN+SOC single point with density of states (8 atoms, 108 k-points, 864-point k-mesh for the density of states): 17 s on 16 vCPUs (AMD EPYC).", "Together these used 16 vCPU-minutes."]}}